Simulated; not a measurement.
{"formula": "C4H7N2O3PZn", "space_group": "P2_12_12_1", "property": "band gap under pressure", "method": {"name": "r²SCAN+rVV10, from cells of slightly less and more volume with the shape and atoms relaxed, at 0 K", "program": "dft", "known_error": "In our tests of r²SCAN on nine mostly stiff crystals without moments, the gap's dE/d ln V was on average 1.0 eV from the measured one and its dE/dP 7 meV per GPa, though a soft crystal's error per GPa can be many times that."}, "notes": ["Its molecules, chains or layers are only weakly bound to one another, so the modulus, and any slope per GPa, is rough.", "The remaining notes are on the crystal's structure and ground state.", "The gap in r²SCAN+rVV10 is typically 20 to 30% too narrow, by our tests."], "caution": "Some of these results are doubtful; see the notes after them.", "values": {"gap_slope_with_pressure_meV_per_GPa": -26.0, "gap_slope_with_log_volume_eV": 0.5, "least_direct_gap_slope_with_log_volume_eV": 0.47, "hydrostatic_bulk_modulus_GPa": 19.1}, "structure": {"cell": {"a": 5.16, "b": 9.601, "c": 14.246}, "sites": [["Zn", "4a", 0.0404, 0.1113, 0.0781], ["C", "4a", 0.0056, 0.8148, 0.147], ["C", "4a", 0.0435, 0.5602, 0.1783], ["C", "4a", 0.1346, 0.1462, 0.5734], ["C", "4a", 0.1396, 0.285, 0.5946], ["P", "4a", 0.0361, 0.2283, 0.8694], ["O", "4a", 0.0919, 0.1176, 0.9435], ["O", "4a", 0.1834, 0.3645, 0.8849], ["O", "4a", 0.252, 0.7557, 0.6466], ["N", "4a", 0.131, 0.6928, 0.1411], ["N", "4a", 0.1425, 0.9152, 0.1064], ["H", "4a", -0.013, 0.0852, 0.5392], ["H", "4a", 0.0193, 0.4846, 0.122], ["H", "4a", 0.007, 0.3696, 0.5811], ["H", "4a", 0.1399, 0.0765, 0.2856], ["H", "4a", 0.1246, 0.1688, 0.7849], ["H", "4a", 0.1791, 0.326, 0.3186], ["H", "4a", 0.1867, 0.5223, 0.2283]], "relaxed_in": "r²SCAN+rVV10", "starting_structure": "a measured one from the Crystallography Open Database"}, "ground_state": {"method": "r²SCAN+rVV10", "program": "dft", "energy_above_hull_meV_per_atom": 167, "band_gap_eV": 5.11, "magnetic_order": "none"}, "notes_on_the_results": {"notes": ["With 2% less and more volume (steps of 0.02 in ln V), and the shape and atoms relaxed, the pressure changes by +0.42 and −0.35 GPa, which is a bulk modulus of 19.1 GPa. Each 1% of volume changes a by 0.26%, b by 0.13% and c by 0.61%.", "The r²SCAN+rVV10 gap changes by −11 meV when squeezed and by +9 meV when stretched, so dE/d ln V is 0.50 eV and dE/dP is −26.0 meV per GPa.", "The least direct gap changes by −10 meV when squeezed and by +9 meV when stretched, so its dE/d ln V is 0.47 eV and its dE/dP is −24.5 meV per GPa.", "A slope of under 1 eV in the volume is within the method's error, so even its sign is unsure."]}, "run_times": {"this_property": ["r²SCAN+rVV10 relaxation in a fixed cell, 8 runs (72 atoms, 60 k-points): from 42 s (4 steps) to 4.0 min (9 steps) on 16 vCPUs, summing to 17 min.", "r²SCAN+rVV10 single point with band energies, 3 runs (72 atoms, 16 k-points, bands at 50 k-points): 56 s to 2.0 min each on 16 vCPUs (Intel Xeon), summing to 4.3 min.", "Together these used 5.7 vCPU-hours."]}}